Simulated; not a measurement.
{"formula": "SrAg2SiSe4", "space_group": "I222", "property": "electric field gradients and quadrupole couplings", "method": {"name": "r²SCAN+rVV10", "program": "dft", "known_error": "In our tests on 74 crystals, 83 quadrupole couplings of various elements lay typically 10% from the measured ones, and within 25% four times in five, though small ones can be far off."}, "notes": ["The gradients are for atoms at rest. Vzz is the tensor's principal value of largest size. A coupling is the size of eQVzz/h, for the isotope's tabulated quadrupole moment Q (Stone, IAEA, INDC(NDS)-0833, 2021).", "The remaining notes are on the crystal's structure and ground state.", "r²SCAN+rVV10 puts Cu's and Ag's filled d levels too high, so such a compound's gap is typically 0.6 to 1.1 eV too narrow, and can close."], "caution": "Some of these results are doubtful; see the notes after them.", "structure": {"cell": {"a": 7.057, "b": 7.105, "c": 7.842}, "sites": [["Ag", "4i", 0, 0, 0.3091], ["Sr", "2b", 0.5, 0, 0], ["Si", "2d", 0, 0.5, 0], ["Se", "8k", 0.1868, 0.3097, 0.1624]], "relaxed_in": "r²SCAN+rVV10", "starting_structure": "a calculated one, made by putting other elements into a structure from the Materials Project or the Crystallography Open Database and relaxing it with the learned potential PET-OMat"}, "values": {"sites": {"Ag": {"Vzz_1e21_V_per_m2": -10.9, "asymmetry": 0.89}, "Sr": {"Vzz_1e21_V_per_m2": -2.82, "asymmetry": 0.05, "Vzz_axis": "along c", "isotope": "87Sr", "quadrupole_coupling_size_MHz": 20.8, "highest_NQR_line_MHz": 3.47}, "Si": {"Vzz_1e21_V_per_m2": 0.74, "asymmetry": 0.08}, "Se": {"Vzz_1e21_V_per_m2": 23.0, "asymmetry": 0.68}}}, "ground_state": {"method": "r²SCAN+rVV10", "program": "dft", "energy_above_hull_meV_per_atom": 0, "magnetic_order": "none"}, "notes_on_the_results": {"notes": ["Where the asymmetry is near 1, Vzz's sign and axis say little."]}, "run_times": {"this_property": ["r²SCAN+rVV10 single point with electric field gradients (8 atoms, 192 k-points): 15 s on 4 vCPUs (AMD EPYC)."]}}